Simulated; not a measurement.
{"formula": "TlAcI", "space_group": "R-3m", "property": "refractive index and optical absorption", "method": {"name": "r²SCAN with spin–orbit coupling, by independent particles, with the shift that would give HSE06's gap without the coupling, and without excitons, local fields or phonons", "program": "dft", "known_error": "In our tests it missed 15 measured gaps of compounds of Tl, Pb or Bi by 0.4 eV on average, mostly too low, and eight refractive indices were 4% too high."}, "notes": ["Each transition is smeared by 0.1 eV, which limits how well an onset is placed.", "Local fields would lower the index and the absorption most for light polarised perpendicular to its layers. In our tests on four layered semiconductors, that index less the one within the layers was 0.2 to 0.6 too high, so a large birefringence may be half the real one, and a small one many times too small or of the wrong sign.", "In our tests on five halides of Tl or Pb, HSE06's gap with the coupling was 0.4 to 1.0 eV narrower than the measured one.", "The remaining notes are on the crystal's structure and ground state.", "Without spin–orbit coupling, the gap in r²SCAN+rVV10 of a halide of Tl or Pb is typically about 10% too narrow.", "With spin–orbit coupling a gap in r²SCAN+rVV10 is usually too narrow, so it needn't be nearer the real one than the gap without."], "values": {"refractive_index_at_long_wavelengths": 3.61, "electronic_permittivity": 13.0, "refractive_index_at_589_nm": 3.58, "refractive_index_at_589_nm_by_polarisation": {"across c": 3.59, "along c": 3.6}, "birefringence_at_long_wavelengths": 0.641, "birefringence_at_589_nm": 0.006, "abbe_number": null, "onset_of_direct_absorption_at_1_per_μm_eV": 0.72, "onset_above_band_gap_eV": 0.23, "onset_of_direct_absorption_at_10_per_μm_eV": 1.37, "direct_absorption_at_589_nm_per_μm": 37, "efficiency_of_an_ideal_solar_cell_0.5_μm_thick_by_direct_absorption_percent": 12.6}, "structure": {"cell": {"a": 4.817, "c": 35.47}, "sites": [["Tl", "6c", 0, 0, 0.1515], ["Ac", "6c", 0, 0, 0.4357], ["I", "6c", 0, 0, 0.2877]], "relaxed_in": "r²SCAN+rVV10", "starting_structure": "a calculated one from the Alexandria database"}, "ground_state": {"method": "r²SCAN+rVV10", "program": "dft", "energy_above_hull_meV_per_atom": 0, "magnetic_order": "none"}, "notes_on_the_results": {"notes": ["Every transition is moved up by 0.20 eV, which without the coupling would make the least direct gap 0.78 eV, as in HSE06. The coupling narrows r²SCAN's least direct gap by 0.17 eV, to 0.41 eV, which the shift makes 0.61 eV. It narrows r²SCAN's band gap by 0.13 eV, and the same change turns the 0.62 eV in HSE06 into 0.49 eV.", "Some polarisation reaches 1 per μm at 0.70 eV, and at 1.26 eV all of them do, a spread of 0.56 eV. By axis, it is first reached at 0.70 eV across c and 1.26 eV along c.", "Up to 8 eV, the mean ε₂, smoothed by 0.1 eV, has peaks of 14 at 1.7 eV and 13 at 2.2 eV.", "Light of 589 nm lies above the direct gap, so the index there is the real part of a complex one, which we haven't tested and which can change fast with the wavelength. The mean index doesn't rise from 656 nm to 486, where it is 3.49 and 2.98, so it has no Abbe number.", "Sunlight (AM1.5G) offers 66.8 mA/cm² above the band gap of 0.49 eV, of which a film 500 nm thick on a mirror, with no reflection at its front, absorbs 58.9 by direct transitions. With only the radiative loss of a perfect absorber with that gap, a film's efficiency would be 12.6%.", "Without the coupling, by the same functional and shift, absorption would reach 1 per μm at 1.12 eV, which is 0.50 eV above its band gap of 0.62 eV; the spread between polarisations would be 0.15 eV; at 589 nm the absorption would be 61 per μm and the index 3.61; a film's efficiency would be 14.2%."]}, "run_times": {"this_property": ["r²SCAN single point, 2 runs (6 atoms): 11 s (49 k-points) and 15 s (200 k-points) on 4 vCPUs (Intel Xeon).", "r²SCAN single point with band energies, 2 runs (6 atoms, 100 k-points): 15 s (bands at 80 k-points) and 18 s (bands at 26 k-points) on 4 vCPUs.", "HSE06 single point with band energies (6 atoms, 100 k-points, bands at 2 k-points): 22 s on 32 vCPUs (AMD EPYC).", "r²SCAN+SOC single point with band energies (6 atoms, 100 k-points, with a search for the band edges over many further k-points): 2.3 min on 16 vCPUs (Intel Xeon).", "r²SCAN+SOC ground state and band symmetries (6 atoms, 6×6×6 k-mesh): 34 s on 16 vCPUs (AMD EPYC).", "r²SCAN+SOC single point with independent-particle optics (6 atoms, 200 k-points, 5,400-point k-mesh for the optics, 130 empty bands): 12 min on 32 vCPUs (AMD EPYC).", "r²SCAN single point with independent-particle optics (6 atoms, 200 k-points, 5,400-point k-mesh for the optics, 65 empty bands): 90 s on 16 vCPUs (AMD EPYC).", "r²SCAN single point with independent-particle optics (6 atoms, 169 k-points, 65 empty bands, k·p interpolation between the k-points): 40 min on 4 vCPUs (Intel Xeon).", "Together these used 11 vCPU-hours."]}}